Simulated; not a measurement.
{"formula": "Mo2C", "space_group": "Pbcn", "property": "relaxed structure and ground state", "method": {"name": "LDA", "program": "dft", "in_general": "The crystal is relaxed with density functional theory in a plane-wave PAW code, using LDA, the local density approximation, with spin. DFT starts from a learned potential's guess (PET-MAD or PET-OMat) where that lies near the starting structure, and from the starting structure too where the guess goes far. A few collinear magnetic orders are tried wherever a moment survives, and the relaxation keeps the starting symmetry unless such an order lowers it. All this is at 0 K, for perfectly ordered crystals, without zero-point energy, spin–orbit coupling, a Hubbard U or long-range dispersion forces.", "caveats": ["Its PAW files were made for PBE, and in tests two programs' LDA formation energies typically differed by 0.01 eV per atom, and by 0.02 in oxides."]}, "values": {"volume_Å3_per_atom": 12.01, "density_g_per_cm3": 9.4, "formation_energy_eV_per_atom": -0.203, "band_gap_eV": 0.0, "magnetic_order": "none"}, "structure": {"cell": {"a": 4.68, "b": 5.977, "c": 5.151}, "sites": [["Mo", "8d", 0.2454, 0.1224, 0.0799], ["C", "4c", 0, 0.3773, 0.25]], "relaxed_in": "LDA", "starting_structure": "a calculated one from the Materials Project", "before_relaxation": {"space_group": "Pbcn", "cell": {"a": 4.729, "b": 6.053, "c": 5.21}, "sites": [["Mo", "8d", 0.2455, 0.122, 0.0795], ["C", "4c", 0, 0.3775, 0.25]]}}, "notes_on_the_results": {"notes": ["Relaxed Mo₂C: space group Pbcn, 12 atoms in the primitive cell, 12.01 Å³ per atom, 9.40 g/cm³", "Neighbours: Mo has 3 C (2 at 2.08 and 1 at 2.10 Å) and 12 Mo at 2.84 to 2.99 Å. C has 6 Mo (4 at 2.08 and 2 at 2.10 Å) [CMo₆ octahedron].", "Formation energy: −0.203 eV per atom, from bcc Mo (space group Im-3m) and graphite (space group P6_3/mmc).", "Magnetism: no moments. No lower state came from starting with parallel spins.", "Band gap (LDA): none, so it is a metal. The density of states at the Fermi level, averaged over about 0.1 eV, is 0.53 per eV per atom."]}, "run_times": {"this_calculation": ["LDA single point, 5 runs (12 atoms): from 7 s (72 k-points, spin-polarised) to 14 s (588 k-points) on 4 vCPUs (AMD EPYC), summing to 50 s.", "LDA relaxation, 2 runs (12 atoms): 5 s (280 k-points, 6 steps) and 9 s (588 k-points, 4 steps) on 16 vCPUs.", "LDA single point with band energies (12 atoms, 300 k-points, bands at 270 k-points): 6 s on 16 vCPUs (AMD EPYC).", "Together these used 8.7 vCPU-minutes."]}}